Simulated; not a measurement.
{"series": "Core levels after adsorption of HexSH on Ru(0001)", "what_changes": "how the surface is ended", "about": "These values are gathered from the members' own records, and the series may have further members that aren't given here. A pair of members is compared in the methods that have both. The methods disagree on it if two put it in opposite orders, each by more than any stated margin, and it's otherwise too close to tell if one is within that margin. Signs are counted likewise. A percentage is null where the mean size is within the margin. Agreement between methods doesn't show that they're right.", "quantities": [{"quantity": "S 2p3/2 binding energy from the Fermi level, in eV", "methods_and_checks": ["Plane-wave PAW DFT in VASP 6.6.1, as the difference of total energies with and without a core hole, corrected on a surface for the hole's periodic images. Each functional takes the same structure, which r²SCAN+rVV10 in our DFT code relaxed, mostly from a learned potential's proposal. Each element's binding energies are tied to one measured line, so the functionals' agreement on their size shows little, and it's their changes between members that test them. The runs have a frozen core, and on our test molecules r²SCAN's 2p shifts of Al, Si, P and S were on average 6 to 7% larger than all-electron PySCF's, by up to 0.6 eV, and some metals' were off by as large a share or more. A small shift whose initial- and final-state parts nearly cancel can be off by a larger one. A member with unlike atoms of an element gives the sort that its note names. Unless the quantity names an element, that atom can be of another element from one member to the next, as the one that binds comes first. Outside metals each face has its own zero, its vacuum level, so a change of binding energy between faces includes that of their potentials, and spectra wouldn't show it as it stands. Members can differ in their site and coverage, and their own records have the known errors."], "members": [{"member": "bare Ru(0001)", "note": "2p3/2 of S in HexSH, bonded to H and C, and to 2 Ru of the surface; its sort is unchecked against measurements", "r²SCAN": 164.0, "RPBE": 163.97, "PBEsol": 163.96}, {"member": "Ru(0001), with a full layer of H in fcc hollows", "note": "2p3/2 of S in HexSH (which has no bond to the surface), bonded to H and C; its sort is unchecked against measurements", "r²SCAN": 162.87, "RPBE": 162.88, "PBEsol": 162.85}, {"member": "Ru(0001), with a quarter layer of O in hcp hollows (2×2)", "note": "2p3/2 of S in HexSH, bonded to H and C, and to Ru of the surface; its sort is unchecked against measurements", "r²SCAN": 163.34, "RPBE": 163.36, "PBEsol": 163.32}], "agreement": {"margin": 0.1, "all methods": {"on_each_member's_sign": {"agree": 3, "disagree": 0}, "on_each_pair's_order": {"agree": 3, "disagree": 0}}, "RPBE against r²SCAN": {"on_each_member's_sign": {"agree": 3, "disagree": 0}, "on_each_pair's_order": {"agree": 3, "disagree": 0}, "mean_difference": 0.0, "mean_absolute_difference_as_percent_of_the_mean_size": 0.0, "mean_absolute_difference_in_changes_between_members_as_percent_of_their_mean_size": 4.4}, "PBEsol against r²SCAN": {"on_each_member's_sign": {"agree": 3, "disagree": 0}, "on_each_pair's_order": {"agree": 3, "disagree": 0}, "mean_difference": -0.0267, "mean_absolute_difference_as_percent_of_the_mean_size": 0.0, "mean_absolute_difference_in_changes_between_members_as_percent_of_their_mean_size": 1.8}}}, {"quantity": "C 1s binding energy from the Fermi level, in eV", "methods_and_checks": ["Plane-wave PAW DFT in VASP 6.6.1, as the difference of total energies with and without a core hole, corrected on a surface for the hole's periodic images. Each functional takes the same structure, which r²SCAN+rVV10 in our DFT code relaxed, mostly from a learned potential's proposal. Each element's binding energies are tied to one measured line, so the functionals' agreement on their size shows little, and it's their changes between members that test them. The runs have a frozen core, and on our test molecules r²SCAN's 2p shifts of Al, Si, P and S were on average 6 to 7% larger than all-electron PySCF's, by up to 0.6 eV, and some metals' were off by as large a share or more. A small shift whose initial- and final-state parts nearly cancel can be off by a larger one. A member with unlike atoms of an element gives the sort that its note names. Unless the quantity names an element, that atom can be of another element from one member to the next, as the one that binds comes first. Outside metals each face has its own zero, its vacuum level, so a change of binding energy between faces includes that of their potentials, and spectra wouldn't show it as it stands. Members can differ in their site and coverage, and their own records have the known errors."], "members": [{"member": "bare Ru(0001)", "note": "1s of C in HexSH, bonded to 2 H, C and S; its sort is unchecked against measurements", "r²SCAN": 284.96, "RPBE": 284.92, "PBEsol": 284.92}, {"member": "Ru(0001), with a full layer of H in fcc hollows", "note": "1s of C in HexSH (which has no bond to the surface), bonded to 2 H, C and S; its sort is unchecked against measurements", "r²SCAN": 285.07, "RPBE": 285.09, "PBEsol": 285.06}, {"member": "Ru(0001), with a quarter layer of O in hcp hollows (2×2)", "note": "1s of C in HexSH, bonded to 2 H, C and S; its sort is unchecked against measurements", "r²SCAN": 284.87, "RPBE": 284.87, "PBEsol": 284.85}], "agreement": {"margin": 0.1, "all methods": {"on_each_member's_sign": {"agree": 3, "disagree": 0}, "on_each_pair's_order": {"agree": 2, "disagree": 0, "too_close_to_tell": 1}}, "RPBE against r²SCAN": {"on_each_member's_sign": {"agree": 3, "disagree": 0}, "on_each_pair's_order": {"agree": 2, "disagree": 0, "too_close_to_tell": 1}, "mean_difference": -0.00667, "mean_absolute_difference_as_percent_of_the_mean_size": 0.0, "mean_absolute_difference_in_changes_between_members_as_percent_of_their_mean_size": 30.0}, "PBEsol against r²SCAN": {"on_each_member's_sign": {"agree": 3, "disagree": 0}, "on_each_pair's_order": {"agree": 2, "disagree": 0, "too_close_to_tell": 1}, "mean_difference": -0.0233, "mean_absolute_difference_as_percent_of_the_mean_size": 0.0, "mean_absolute_difference_in_changes_between_members_as_percent_of_their_mean_size": 15.0}}}, {"quantity": "shift from the substrate's own line, of a surface atom that the species has changed, in eV", "methods_and_checks": ["Plane-wave PAW DFT in VASP 6.6.1, as the difference of total energies with and without a core hole, corrected on a surface for the hole's periodic images. Each functional takes the same structure, which r²SCAN+rVV10 in our DFT code relaxed, mostly from a learned potential's proposal. Each element's binding energies are tied to one measured line, so the functionals' agreement on their size shows little, and it's their changes between members that test them. The runs have a frozen core, and on our test molecules r²SCAN's 2p shifts of Al, Si, P and S were on average 6 to 7% larger than all-electron PySCF's, by up to 0.6 eV, and some metals' were off by as large a share or more. A small shift whose initial- and final-state parts nearly cancel can be off by a larger one. A member with unlike atoms of an element gives the sort that its note names. Unless the quantity names an element, that atom can be of another element from one member to the next, as the one that binds comes first. Outside metals each face has its own zero, its vacuum level, so a change of binding energy between faces includes that of their potentials, and spectra wouldn't show it as it stands. Members can differ in their site and coverage, and their own records have the known errors."], "members": [{"member": "bare Ru(0001)", "note": "3d5/2 of surface Ru bonded to 9 Ru, and to S of the species; its sort is unchecked against measurements", "r²SCAN": -0.25, "RPBE": -0.24, "PBEsol": -0.22}, {"member": "Ru(0001), with a quarter layer of O in hcp hollows (2×2)", "note": "3d5/2 of surface Ru bonded to 9 Ru, and to S of the species; its sort is unchecked against measurements", "r²SCAN": -0.34, "RPBE": -0.31, "PBEsol": -0.29}], "agreement": {"margin": 0.1, "all methods": {"on_each_member's_sign": {"agree": 2, "disagree": 0}, "on_each_pair's_order": {"agree": 0, "disagree": 0, "too_close_to_tell": 1}}, "RPBE against r²SCAN": {"on_each_member's_sign": {"agree": 2, "disagree": 0}, "on_each_pair's_order": {"agree": 0, "disagree": 0, "too_close_to_tell": 1}, "mean_difference": 0.02, "mean_absolute_difference_as_percent_of_the_mean_size": 6.8, "mean_absolute_difference_in_changes_between_members_as_percent_of_their_mean_size": null}, "PBEsol against r²SCAN": {"on_each_member's_sign": {"agree": 2, "disagree": 0}, "on_each_pair's_order": {"agree": 0, "disagree": 0, "too_close_to_tell": 1}, "mean_difference": 0.04, "mean_absolute_difference_as_percent_of_the_mean_size": 13.6, "mean_absolute_difference_in_changes_between_members_as_percent_of_their_mean_size": null}}}]}